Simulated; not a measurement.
{"formula": "La7Sb", "space_group": "Fm-3m", "property": "Mössbauer parameters", "of": {"nucleus": "121Sb"}, "method": {"name": "r²SCAN", "program": "dft", "known_error": "In our tests its isomer shifts missed 16 measured ones by 0.5 mm/s on average, and its quadrupole couplings missed 83 measured ones of various elements, three of them Sb's, by 10% in the median."}, "notes": ["The parameters are for atoms at rest. Velocities are for the γ ray of 37.13 keV.", "The isomer shift is against InSb, from the density at the nucleus by a straight line that is fitted to the measured shifts of 16 sites. In our tests that line put InSb itself at +0.47 mm/s, and not at zero. How well it ranks similar crystals hasn't been tested.", "The values leave out spin–orbit coupling."], "structure": {"cell": {"a": 10.218}, "sites": [["La", "4a", 0, 0, 0], ["La", "24d", 0, 0.25, 0.25], ["Sb", "4b", 0.5, 0.5, 0.5]], "relaxed_in": "r²SCAN", "starting_structure": "a calculated one from the Alexandria database"}, "values": {"sites": {"Sb": {"isomer_shift_mm_per_s": 1.39, "quadrupole_coupling_mm_per_s": 0}}}, "ground_state": {"method": "r²SCAN", "program": "dft", "energy_above_hull_meV_per_atom": 83, "magnetic_order": "none"}, "notes_on_the_results": {"notes": ["By Löwdin's projections, Sb's valence shell holds 1.55 s and 3.73 p electrons. These counts move charge from anions to cations, so they compare only between sites with like neighbours, and to about 0.03 electron. In a few test crystals an s electron was worth about −19 mm/s of shift, and a p electron +1."]}, "run_times": {"this_property": ["r²SCAN single point with electric field gradients, 2 runs (8 atoms): 13 s (9×9×9 k-mesh) and 23 s (12×12×12 k-mesh) on 4 vCPUs (AMD EPYC).", "r²SCAN single point (8 atoms, 7×7×7 k-mesh): 13 s on 4 vCPUs (AMD EPYC).", "Together these used 3.3 vCPU-minutes."]}}